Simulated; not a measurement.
{"material": "amorphous Hf₇₅Sc₂₀Si₅ oxynitride with 50% N", "nominal_atomic_percent": {"Hf": 29.76, "N": 30.16, "O": 30.16, "Sc": 7.94, "Si": 1.98}, "how_its_cells_were_made": "The learned potential PET-MAD-S 1.6 cooled 6 melts of about 99 atoms (starting temperature 4300 to 4500 K) at 95 to 300 K/ps, with its pressure corrected to DFT's, to 45% of their starting temperature, and then to 300 K in a few ps. VASP, in r²SCAN+rVV10 without spin, then relaxed each glass's atoms and volume at 0 K. Springs kept the hot anions from pairing. So fast a quench leaves more disorder than a real glass has, and the composition may really crystallise or unmix.", "cell": "Number 3 of 6. One cell's values scatter about the glass's.", "atoms_in_the_cell": {"Hf": 30, "N": 30, "O": 31, "Sc": 8, "Si": 2}, "structure": {"method": "A learned potential's quench, last relaxed in r²SCAN+rVV10 by our DFT code.", "cubic_cell_side_angstrom": 10.881, "positions_angstrom": {"Hf": [[1.45, 6.53, 8.68], [4.47, 3.96, 2.99], [5.14, 7.68, 2.89], [9.95, 2.19, 10.87], [1.59, 1.89, 8.25], [3.96, 6.37, 5.88], [2.34, 9.4, 2.9], [7.38, 2.76, 4.3], [3.36, 9.6, 8.45], [9.15, 6.03, 8.96], [7.56, 7.28, 6.02], [9.43, 2.46, 7.58], [6.93, 2.61, 0.93], [7.83, 5.62, 3.38], [7.86, 10.81, 6.24], [4.01, 3.99, 8.84], [5.3, 7.06, 8.6], [6.76, 4.53, 7.22], [4.67, 9.38, 5.42], [2.16, 6.23, 3.35], [10.47, 4.06, 2.42], [6.08, 1.47, 9.14], [3.28, 7.21, 0.34], [1.74, 3.87, 5.62], [9.11, 0.04, 2.26], [1.64, 1.69, 2.68], [0.71, 9.9, 10.47], [10.65, 6.99, 1.06], [10.16, 8.62, 4.13], [5.66, 0.51, 2.99]], "N": [[7.87, 1.72, 10.1], [0.47, 8.25, 5.71], [5.93, 7.61, 4.86], [3.42, 10.7, 6.52], [3.37, 4.85, 4.52], [5.29, 2.39, 4.15], [0.67, 2.8, 1.12], [9.54, 8.84, 2.03], [4.46, 8.34, 9.97], [9.98, 0.21, 0.34], [5.37, 1.07, 0.98], [0.25, 2.81, 6.59], [3.35, 7.86, 4.24], [4.88, 5.37, 7.46], [1.65, 8.52, 8.61], [1.27, 10.69, 4.06], [2.66, 2.82, 9.78], [6.1, 10.85, 5.23], [7.55, 1.41, 2.64], [7.12, 4.96, 5.35], [10.43, 6.46, 7.49], [7.27, 6.54, 8.02], [3.17, 5.69, 9.78], [3.94, 6.08, 2.01], [2.07, 5.93, 6.75], [1.93, 0.21, 9.4], [3.22, 2.83, 1.88], [1.1, 5.47, 1.76], [4.47, 8.18, 7.18], [8.48, 1.91, 5.79]], "O": [[0.58, 5.6, 4.77], [4.55, 0.17, 9.56], [0.89, 7.88, 2.97], [0.84, 0.28, 6.57], [8.52, 4.16, 8.32], [6.77, 6.79, 2.12], [10.79, 2.55, 9.15], [5.74, 2.64, 7.47], [8.92, 3.89, 3.72], [1.46, 8.18, 0.49], [3.97, 10.43, 3.69], [3.92, 8.82, 1.59], [8.84, 6.98, 10.75], [3.04, 3.02, 7.16], [2.57, 1.79, 4.98], [6.49, 4.1, 2.44], [7.21, 9.47, 10.58], [10.07, 9.18, 9.35], [9.46, 5.89, 2.24], [0.79, 3.18, 3.9], [8.82, 7.12, 4.47], [8.58, 8.92, 6.57], [8.86, 3.5, 1.07], [6.93, 0.04, 8.05], [5.56, 3.38, 10.05], [10.37, 1.4, 2.9], [6.3, 9.45, 2.25], [2.04, 0.03, 1.38], [9.47, 0.4, 7.77], [9.28, 10.45, 4.46], [0.11, 5.91, 10.1]], "Sc": [[10.77, 9.33, 7.4], [7.84, 8.18, 1.1], [10.48, 1.4, 4.95], [3.28, 1.25, 0.07], [4.54, 1.69, 5.91], [8.56, 10.53, 9.54], [5.36, 9.85, 0.3], [2.16, 4.11, 0.55]], "Si": [[2.09, 0.25, 5.51], [0.57, 6.62, 6.1]]}}, "density": {"method": "The volume that VASP's r²SCAN+rVV10 gave after the learned potential's quench.", "known_error": "It was 4% from the measured density (root mean square) in 45 oxide glasses and dense films.", "g_per_cm3": 8.62}, "thermal_conductivity": {"method": "Calculated by the harmonic theory of Allen and Feldman, in r²SCAN+rVV10 without spin, by our plane-wave PAW DFT code. That relaxed the cell's atoms again at its volume, to 0.003 eV/Å, and found its force constants by perturbation theory, at 500 eV and Γ. They were interpolated to 4×4×4 wavevectors, with the long-ranged forces of the Born charges. A mode's diffusivity sums its couplings to the others by the heat flux, and we gave that sum's delta function a Gaussian's standard deviation of 1.2 meV, which is four spacings of the lower half of the modes. The modes have Bose–Einstein statistics, and the structure is frozen at every temperature. Anharmonicity, the long free paths of sound waves, any electrons' heat and a film's interfaces are left out.", "known_error": "It usually reads low, and it failed its check on films. For about 55 bulk oxide glasses at room temperature, it gave a median 0.8 of the measured value, and 0.65 to 1.1 for eight in ten. About a quarter of those were measured as diffusivities, which we multiplied by our own heat capacities. For 19 oxide and nitride films the median was 0.8 too, but that range was 0.5 to 1.6, and it predicted the changes between one laboratory's films no better than assuming none. In–Zn and In–Ga–Zn oxides read 0.45 to 0.75, and no oxide of Hf or Zr could be checked. Other temperatures are nearly unchecked, and the cold values can be much lower still, as Si₃N₄'s was at 100 K.", "at_300_k_w_per_m_k": 0.783, "along_x_y_and_z_at_300_k_w_per_m_k": [0.801, 0.783, 0.766], "by_temperature_w_per_m_k": {"100 K": 0.393, "150 K": 0.535, "200 K": 0.644, "250 K": 0.725, "300 K": 0.783, "400 K": 0.857, "500 K": 0.898, "600 K": 0.923}}, "dielectric_response": {"method": "Perturbation theory in r²SCAN+rVV10 by our DFT code, on a shifted 2×2×2 mesh, with the ions' part from the harmonic modes at Γ. One soft mode can dominate that part in a cell.", "known_error": "These weren't themselves checked against measurements. In 356 oxide cells both constants were a median 2% above those of a method in VASP, whose static constant erred by about 25% against measured oxides. That one was 1.6 to 1.8 times too high for five of nine films with much La or Zr, and only 0.4 to 0.6 of the four highest measured constants, those of Nb₂O₅, SrTa₂O₆, LaLuO₃ and a bismuth borate.", "electronic_dielectric_constant": 5.83, "static_dielectric_constant": 23.7, "mean_born_charges_e": {"Hf": 4.84, "N": -3.29, "O": -2.67, "Sc": 3.7, "Si": 3.21}}, "notes_on_the_results": {"remarks": ["1 of the 6 melts showed Bragg peaks at first, and ended amorphous only when cooled again, faster."]}, "run_times": ["r²SCAN+rVV10 relaxation, perturbation theory with a field and Allen–Feldman sums in our DFT code (101 atoms): 866 s on 16 vCPUs (AMD EPYC)."]}